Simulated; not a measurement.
{"property": "capture of carriers at a defect's level", "host": "Hf₀.₅Zr₀.₅O₂ in hafnia's polar orthorhombic form, with Hf and Zr in alternate (001) planes", "formula": "HfZrO4", "space_group": "Pc", "defect": "C on a site of O next to Ta on a site of Hf", "symbol": "C_O–Ta_Hf", "level": "(+3/+2)", "lies_on": "site 3 of O's 4 kinds (2 Hf and 2 Zr at a mean 2.19 Å in the crystal)", "method": "Every value is calculated by DFT, and not measured, in our plane-wave PAW DFT code. Each is under its method's name: the screened hybrid HSE06; DD-r²SCAN, which is r²SCAN with a share of 1/ε∞ = 0.205 of unscreened exact exchange; the middle-range hybrid HISS; or plain r²SCAN, whose gap is too narrow. The cell has 144 sites, on r²SCAN's lattice, with one mean-value k-point and smooth cutoffs centred on 510 eV (HSE06 and HISS) and 540 eV (DD-r²SCAN and r²SCAN). Each charge's start came from a search of many sites, shapes and spins in r²SCAN and HSE06, on an earlier build. HSE06 relaxed those starts. To find two states that a downhill path joins, one charge's structure is then given the other charge and relaxed. Each method relaxed both states at those spins, and followed each along the line through the minima, with closed shells kept unpolarised. Lower electronic states were searched for at both minima's structures, and not at the other points. The points take a looser SCF tolerance than the default, which moved a test's energy by under 0.2 meV. Where the carrier leaves its orbital on the defect, the difference of the two curves is extended as a straight line. Levels have Kumagai and Oba's correction (Phys. Rev. B 89, 195205), and count from that method's own band edges. The ions beyond the cell are added, as a second vibration that a point charge displaces, to the relaxation energies, Huang–Rhys factors, light, barriers and cross-sections. Cross-sections follow Alkauskas, Yan and Van de Walle (Phys. Rev. B 90, 075202), on each method's anharmonic curves. All take HSE06's electron–phonon coupling with the bands within 26 meV of the edge, uncorrected for the cell's charge, and a point charge's Sommerfeld factor at HSE06's harmonic mean mass. That analysis is by our own code. There is no spin–orbit coupling, dispersion term, vibrational entropy or narrowing of the gap by vibrations.", "lab_check": {"result": "This kind missed most of the marks that were set before it was compared with measurements. Only its levels passed. The figures are HSE06's, mostly for Si, Ge and GaN, and no gate oxide or silicon nitride was checked.", "levels": "Passed in HSE06 and DD-r²SCAN, and missed in the other two. 55 of 57 were found, and missed by 0.13 eV on average (10% of the gap), and by up to 0.67. DD-r²SCAN's missed by 0.13, HISS's by 0.18 and r²SCAN's by 0.28. Differences within a host missed by 0.14 eV, which is 90% of their mean size, though those over 0.2 eV had the right sign in 93% of pairs. The only three in oxides (Ga₂O₃ and ZnO) were all about 0.4 eV too shallow (34 to 71% of their depth). HSE06's gaps of GaN and AlN are 8% too narrow, and the other hybrids' 5 to 16% too wide. Oxides' gaps may be further off.", "relaxation_energies": "Missed. 20 were too large by 0.17 eV on average (53% of the measured mean), as an offset and not a factor, and the other hybrids' were larger still. In GaN about 0.07 eV of that comes from how the measured ones are defined. Changes within a host were good to 28%, and those over 0.1 eV had the right sign in 96% of pairs. Ten phonon energies were 37% too low, largely as they leave out the ions beyond the cell.", "light": "Missed. All 16 energies were too low, by 0.45 eV on average (17%; DD-r²SCAN's missed by 12% and HISS's by 11%) and by up to 1.3 in ZnO, though changes over 0.2 eV within a host all had the right sign. Ten widths in GaN were within 11% on average, but their order was unreliable.", "cross_sections": "Missed badly. 30 of 44 got a value. The 16 that release under three times their relaxation energy were off by a median factor of 10, and by up to 10⁵. The other 14 were off by a median factor of about 6,000, and by up to 10¹⁰ or more, nearly all too low, as were all 7 at attractive centres.", "barriers": "Missed. The cross-sections' own had a value for only 11, which missed by 0.02 eV on average, or as much as their size. Of the 16 classical barriers on the curves, 8 were under 0.1 eV, and the rest were 0.12 to 2.3 eV. So a high barrier or a small cross-section here doesn't show that the real capture is slow."}, "known_error": "A random sample, of 69 levels of 25 defects, was repeated in HSE06 in a cell about twice as large, at one k-point. In gaps over 2 eV the levels moved by 0.3% of the gap on average, the relaxation energies by 1.5% of their mean and the barriers by 5% of theirs. In narrower gaps those were 1.3%, 7% and 27%, the last mostly in a few cases. Cross-sections typically moved under twofold, but at worst by over 10⁵ (in Ge). By the later, fuller set of those repeats, about one in nine distances between the minima, and one in seven Huang–Rhys factors, moved by 10% or more. Searching 26 crossings in all coordinates changed their barriers by about 20% of their mean, and lowered 5 by over 0.1 eV. In a small cell, VASP's HSE06 repeated 172 sums of the two relaxation energies to 0.3% of their mean in the wider gaps, and to 0.5% in the narrower. In one more it ended in another electronic state, and was 55% higher. A barrier that rests on an extended curve is rough. Searching 61 defects again, with three times the random moves, found a lower state at 7 of their 183 stable charges (4%).", "definitions": "Q is the mass-weighted distance along the straight line from the higher charge's minimum (x = 0) to the lower's (x = 1). A charge's relaxation energy is its energy at the other's structure above its own minimum. Its phonon energy is from the cell's curvature along Q about that minimum, and its Huang–Rhys factor counts the phonons in its relaxation. A barrier on the curves is the least classical energy at which the two states meet, with the carrier at its band's edge. Tunnelling or a crossing off the line can make a real activation energy far lower, and a repulsive centre's field adds to it. Marcus's is (released − λ)²/4λ, for the mean relaxation energy λ, where the two are within twofold. A capture is inverted if it releases more than the final charge's relaxation energy. Light's energies are vertical ones, between the level and that band's edge. They're given where they lie in the gap and both charges keep the carrier on the defect, and don't show that it glows. A width is at half height, for a Gaussian. It takes one vibration along the line for all those in the cell, and so is narrower than they would give wherever soft and stiff ones both take part. A cross-section is for direct capture by many phonons alone, into one final structure, and is the coefficient over √(3kT/m), with the density-of-states mass. It leaves out capture through excited or hydrogen-like states, other vibrations, Auger capture and light, so a real one can be far larger. The carrier is taken to be in its band, though many oxides trap holes by themselves. A host's atom between the sites, with an empty site beside it, has sometimes just swung aside by about 1 Å, with its bonds whole. A small v is a vacancy.", "notes_with_values_in_HSE06_unless_they_name_another_method": ["In this host HSE06 traps a hole with no defect, about 0.35 eV from its band's edge. So a defect binds one only by as much as its level is deeper than that.", "Some of these results are doubtful; see the notes after them."], "band_gap_eV": {"HSE06": 5.62, "DD-r²SCAN": 6.33, "HISS": 6.49, "r²SCAN": 4.47}, "level_above_valence_band_eV": {"HSE06": 2.6, "DD-r²SCAN": 2.86, "HISS": 3.13, "r²SCAN": 1.73}, "distance_between_the_minima_u½Å": {"HSE06": 4.81, "DD-r²SCAN": 4.6, "HISS": 4.65, "r²SCAN": 3.82}, "longest_move_of_an_atom_Å": {"HSE06": 0.3, "DD-r²SCAN": 0.3, "HISS": 0.33, "r²SCAN": 0.26}, "part_of_each_relaxation_energy_from_ions_beyond_the_cell_eV": 0.29, "states": [{"charge": 3, "net_spin_μB": 0, "structure_in_HSE06": "One C lies 0.82 Å from a 4-fold site of O, with 1 O at 1.29 Å, 1 Ta at 2.15 Å, 1 Hf at 2.31 Å and 2 Zr at 2.67 to 2.91 Å. One Ta lies 0.31 Å from a 7-fold site of Hf, with 6 O at 1.93 to 2.15 Å and 1 C at 2.15 Å. Those two atoms are 2.15 Å apart. Of the host's other atoms, these have drawn together: Hf–O from 3.28 to 2.47 Å and Zr–O from 3.23 to 2.55 Å. Of the host's other atoms, these have drawn apart: O–Zr from 2.15 to 2.97 Å.", "relaxation_energy_eV": {"HSE06": 1.35, "DD-r²SCAN": 1.39, "HISS": 1.48, "r²SCAN": 1.2}, "phonon_energy_meV": {"HSE06": 20, "DD-r²SCAN": 21, "HISS": 21, "r²SCAN": 23}, "Huang_Rhys_factor": {"HSE06": 57.0, "DD-r²SCAN": 56.0, "HISS": 60.0, "r²SCAN": 43.0}}, {"charge": 2, "net_spin_μB": 1, "structure_in_HSE06": "One C lies 0.53 Å from a 4-fold site of O, with 1 O at 1.42 Å, 1 Ta at 2.12 Å, 1 Hf at 2.28 Å and 2 Zr at 2.42 to 2.62 Å. One Ta lies on a 7-fold site of Hf, with 6 O at 1.94 to 2.17 Å and 1 C at 2.12 Å. Those two atoms are 2.12 Å apart.", "relaxation_energy_eV": {"HSE06": 1.45, "DD-r²SCAN": 1.49, "HISS": 1.59, "r²SCAN": 1.29}, "phonon_energy_meV": {"HSE06": 23, "DD-r²SCAN": 24, "HISS": 25, "r²SCAN": 26}, "Huang_Rhys_factor": {"HSE06": 54.0, "DD-r²SCAN": 54.0, "HISS": 55.0, "r²SCAN": 43.0}}], "electron_capture": {"reaction": "C_O–Ta_Hf(+3) + e⁻ → C_O–Ta_Hf(+2)", "centre": "attractive", "energy_released_eV": {"HSE06": 3.01, "DD-r²SCAN": 3.47, "HISS": 3.37, "r²SCAN": 2.74}, "barrier_rests_on_an_extended_curve_in": "HSE06 and r²SCAN", "Marcus's_barrier_eV": {"HSE06": 0.47, "DD-r²SCAN": 0.72, "HISS": 0.55, "r²SCAN": 0.44}, "emitted_light_eV": {"HSE06": 1.57, "DD-r²SCAN": 1.98, "HISS": 1.78, "r²SCAN": 1.44}, "its_width_at_0_K_eV": {"HSE06": 0.49, "DD-r²SCAN": 0.51, "HISS": 0.52, "r²SCAN": 0.5}, "absorbed_light_that_frees_the_carrier_eV": {"HSE06": 4.36, "DD-r²SCAN": 4.86, "HISS": 4.85, "r²SCAN": 3.93}, "doubts_on_the_cross_section": "An attractive centre often captures much faster through its hydrogen-like states.", "direct_multiphonon_cross_section_at_300_K_cm²": {"HSE06": 8.7e-20, "DD-r²SCAN": 1.6e-22, "HISS": 9.1e-21, "r²SCAN": 4.7e-19}, "its_range_among_the_hybrids_in_decades": 2.7, "in_HSE06": {"coupling_eV_per_u½Å": 0.0059, "coupling_taken_at": "C_O–Ta_Hf(+2)", "Sommerfeld_factor_at_300_K": 28.0, "coefficient_at_300_K_cm³_per_s": 7.6e-13, "cross_section_cm²": {"150 K": 8.6e-21, "450 K": 6.9e-19}, "its_activation_energy_near_300_K_eV": 0.12}}, "hole_capture": {"reaction": "C_O–Ta_Hf(+2) + h⁺ → C_O–Ta_Hf(+3)", "centre": "repulsive", "energy_released_eV": {"HSE06": 2.6, "DD-r²SCAN": 2.86, "HISS": 3.13, "r²SCAN": 1.73}, "barrier_on_the_curves_eV": {"r²SCAN": 0.08}, "Marcus's_barrier_eV": {"HSE06": 0.26, "DD-r²SCAN": 0.35, "HISS": 0.41, "r²SCAN": 0.05}, "emitted_light_eV": {"HSE06": 1.26, "DD-r²SCAN": 1.47, "HISS": 1.64, "r²SCAN": 0.53}, "its_width_at_0_K_eV": {"HSE06": 0.49, "DD-r²SCAN": 0.5, "HISS": 0.52}, "absorbed_light_that_frees_the_carrier_eV": {"HSE06": 4.05, "DD-r²SCAN": 4.35, "HISS": 4.71, "r²SCAN": 3.03}, "doubts_on_the_cross_section": "The coupling along the line is very weak, as it is where symmetry forbids it, so other vibrations, or a band just past the edge, may carry the capture.", "direct_multiphonon_cross_section_at_300_K_cm²": {"HSE06": 8.6e-24, "DD-r²SCAN": "under 1e-24", "HISS": "under 1e-24", "r²SCAN": 1.1e-20}, "in_HSE06": {"coupling_eV_per_u½Å": 0.0017, "coupling_taken_at": "C_O–Ta_Hf(+3)", "Sommerfeld_factor_at_300_K": 0.00048, "coefficient_at_300_K_cm³_per_s": 6.3e-17, "cross_section_cm²": {"150 K": "under 1e-24", "450 K": 1.4e-22}, "its_activation_energy_near_300_K_eV": 0.18}}, "agreement_between_methods": {"the_level_lies": {"in the gap's lower half": "HSE06, DD-r²SCAN, HISS and r²SCAN"}, "the_lower_barrier_on_the_curves_is": {"the hole's": "HSE06, DD-r²SCAN, HISS and r²SCAN"}, "the_electron's_capture_is": {"inverted": "HSE06, DD-r²SCAN, HISS and r²SCAN"}, "the_hole's_capture_is": {"inverted": "HSE06, DD-r²SCAN, HISS and r²SCAN"}, "range_of_λ_among_the_hybrids_as_percent_of_its_mean": 9}, "atoms_in_HSE06": {"orbital_that_takes_the_carrier": "By Löwdin's projections at x = 0.5 and one k-point, which can make like atoms differ, it has 52% on C1 (mostly p), 13% on O1 (mostly p) and 6% on Zr1 (mostly d), and 2% on the half of the atoms that is furthest from the defect.", "bonds_and_near_distances_that_change_most_Å_from_+3_to_+2": ["Zr3–O10 2.552 → 3.039", "Hf1–O9 2.470 → 2.852", "Zr2–C1 2.911 → 2.617", "Zr1–C1 2.674 → 2.424", "O1–Hf1 2.456 → 2.233", "O1–Zr3 2.971 → 2.786"], "columns": "atom | place at x = 0, in Å from the defect's middle | move to x = 1, in Å | moments at x = 0 and 1, in μB | Bader charges likewise", "nearest_atoms": ["C1 | -0.92 0.51 -0.21 | 0.06 -0.02 -0.29 | 0.00 0.51 | 0.06 -0.52", "Ta1 | 0.92 -0.51 0.21 | -0.03 0.03 -0.04 | 0.00 0.02 | 2.92 2.94", "O1 | -0.77 0.44 1.07 | -0.04 0.08 -0.15 | 0.00 0.13 | -1.26 -1.24", "O2 | 2.48 -1.41 -0.50 | -0.01 0.02 0.00 | 0.00 0.00 | -1.33 -1.33", "O3 | -0.13 -2.01 -0.42 | 0.02 -0.05 0.04 | 0.00 0.02 | -1.32 -1.33", "O4 | 1.21 -1.38 2.01 | -0.05 0.06 0.00 | 0.00 0.00 | -1.33 -1.34", "O5 | 1.66 0.90 -1.03 | 0.08 0.04 0.01 | 0.00 0.02 | -1.36 -1.36", "O6 | 1.91 0.92 1.47 | -0.04 0.04 0.00 | 0.00 0.00 | -1.38 -1.38", "Hf1 | -2.26 2.28 0.44 | 0.09 -0.10 -0.12 | 0.00 0.03 | 2.71 2.71", "O7 | -0.36 2.91 -0.46 | 0.06 0.12 0.01 | 0.00 0.04 | -1.35 -1.37", "O8 | -2.79 -1.31 -0.46 | -0.07 -0.05 0.01 | 0.00 0.03 | -1.35 -1.36", "Zr1 | -2.37 -0.37 -2.28 | 0.04 0.01 0.04 | 0.00 0.08 | 2.71 2.69", "Zr2 | 0.37 2.13 -2.26 | -0.04 -0.05 0.06 | 0.00 0.05 | 2.73 2.71", "Zr3 | 0.50 2.25 3.05 | -0.11 -0.13 -0.20 | 0.00 0.01 | 2.74 2.75", "O9 | -3.89 3.52 1.82 | -0.12 0.11 0.13 | 0.00 0.00 | -1.40 -1.38", "O10 | 2.23 3.55 4.40 | 0.13 0.13 0.15 | 0.00 0.00 | -1.39 -1.38"]}, "curves_in_HSE06": {"columns": "x | Q in u½Å | the cell's energy in eV above its own minimum, of C_O–Ta_Hf(+3) | of C_O–Ta_Hf(+2). Brackets mark a point that the curve leaves out, as one charge's electrons are changing their state there or before it, and a dash one that wasn't obtained.", "points": ["-1.27 | -6.12 | 2.673 | –", "-1.00 | -4.82 | 1.458 | (3.991)", "-0.70 | -3.39 | 0.642 | (3.058)", "-0.37 | -1.76 | 0.156 | 2.044", "0.00 | 0.00 | 0.000 | 1.161", "0.25 | 1.20 | 0.066 | 0.685", "0.50 | 2.40 | 0.261 | 0.321", "0.75 | 3.61 | 0.589 | 0.085", "1.00 | 4.81 | 1.062 | 0.000", "1.32 | 6.37 | 1.920 | 0.165", "1.61 | 7.75 | 2.936 | 0.623", "1.90 | 9.12 | 4.202 | 1.421", "2.18 | 10.50 | 5.748 | 2.620"]}, "host_crystal": {"primitive_cell_Å": ["0.0000 5.0511 0.0000", "-0.0077 0.0000 5.0781", "5.2654 0.0000 -0.0080"], "supercell_matrix": [[-2, 1, -1], [1, -2, -1], [-1, -2, 1]], "nearest_image_Å": 12.5, "means_over_directions_in_r²SCAN": {"optical_permittivity": 4.88, "static_permittivity": 23.6, "mean_longitudinal_optical_phonon_meV": 83}, "masses_of_one_band_and_valley_in_HSE06": {"electron": {"density_of_states": 1.8, "harmonic_mean": 1.8}, "hole": {"density_of_states": 2.5, "harmonic_mean": 1.7}}}, "notes_on_the_results": {"notes_with_values_in_HSE06_unless_they_name_another_method": ["This C_O–Ta_Hf(+3) lies 0.44 eV above the lowest that was found at that charge, which lies on site 2 of O's 4 kinds (2 Hf and 1 Zr at a mean 2.11 Å in the crystal). The level between the two charges' lowest states, which needs a change of site, is at 3.05 eV from the valence band's edge.", "C_O–Ta_Hf(+2) is never the lowest charge (a negative U), by at least 0.19 eV: +3 and -1 are equal at 2.86 eV from the valence band's edge, though their lowest states and its own aren't all on one kind of site."]}, "run_times": ["HSE06 relaxation and search for lower electronic states in our DFT code, 4 runs (144 atoms): 35 to 38 s each on one H100.", "HSE06 in our DFT code: both charges' relaxations, the points of both curves, and the searches for lower electronic states (144 atoms): 230 s on one H100.", "HSE06 relaxation of the perfect supercell, and band edges in the primitive cell, in our DFT code (144 atoms): 24 s on one H200.", "HSE06 electron–phonon couplings with the band edges in our DFT code (144 atoms): 153 s on one H100.", "DD-r²SCAN in our DFT code: both charges' relaxations, the points of both curves, and the searches for lower electronic states (144 atoms): 273 s on one H100.", "DD-r²SCAN relaxation of the perfect supercell, and band edges in the primitive cell, in our DFT code (144 atoms): 24 s on one H200.", "HISS in our DFT code: both charges' relaxations, the points of both curves, and the searches for lower electronic states (144 atoms): 312 s on one H100.", "HISS relaxation of the perfect supercell, and band edges in the primitive cell, in our DFT code (144 atoms): 34 s on one H200.", "r²SCAN in our DFT code: both charges' relaxations, the points of both curves, and the searches for lower electronic states (144 atoms): 1,220 s on 32 vCPUs (Intel Xeon 6975P-C).", "r²SCAN relaxation of the perfect supercell, and band edges in the primitive cell, in our DFT code (144 atoms): 17 s on 32 vCPUs (AMD EPYC)."]}